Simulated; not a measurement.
{"formula": "AuSbTeO6", "space_group": "P-31c", "property": "Mössbauer parameters", "of": {"nucleus": "121Sb"}, "method": {"name": "r²SCAN", "program": "dft", "known_error": "In our tests its isomer shifts missed 16 measured ones by 0.5 mm/s on average, and its quadrupole couplings missed 83 measured ones of various elements, three of them Sb's, by 10% in the median."}, "notes": ["The parameters are for atoms at rest. Velocities are for the γ ray of 37.13 keV. The coupling is eQVzz, for the ground level's tabulated quadrupole moment Q of −543 mb (Stone, IAEA, INDC(NDS)-0833, 2021).", "The isomer shift is against InSb, from the density at the nucleus by a straight line that is fitted to the measured shifts of 16 sites. In our tests that line put InSb itself at +0.47 mm/s, and not at zero. How well it ranks similar crystals hasn't been tested.", "Spin–orbit coupling is left out, which can move the gradients at and beside Au, Sb and Te. In our tests it moved some heavy elements' by next to nothing, and Bi's in Bi₂Se₃ by over half."], "caution": "The crystal's structure or ground state is in some doubt; see the notes after the results.", "structure": {"cell": {"a": 5.277, "c": 10.393}, "sites": [["Au", "2b", 0, 0, 0], ["Sb", "2c", "1/3", "2/3", 0.25], ["Te", "2d", "2/3", "1/3", 0.25], ["O", "12i", 0.0077, 0.3809, 0.6454]], "relaxed_in": "r²SCAN", "starting_structure": "a calculated one from the Alexandria database"}, "values": {"sites": {"Sb": {"isomer_shift_mm_per_s": 7.12, "quadrupole_coupling_mm_per_s": -2.8, "Vzz_1e21_V_per_m2": 6.4, "asymmetry": 0, "Vzz_axis": "along c"}}}, "ground_state": {"method": "r²SCAN", "program": "dft", "energy_above_hull_meV_per_atom": 110, "magnetic_order": "none"}, "notes_on_the_results": {"notes": ["By Löwdin's projections, Sb's valence shell holds 1.04 s and 1.74 p electrons, of which the p orbital along the axis of Vzz holds 0.56 electrons, and the two across it 0.59 each on average. These counts move charge from anions to cations, so they compare only between sites with like neighbours, and to about 0.03 electron. In our tests an imbalance of under 0.2 electron followed the gradient poorly. In a few test crystals an s electron was worth about −19 mm/s of shift, and a p electron +1.", "The remaining notes are on the crystal's structure and ground state.", "The ground state's bands, in r²SCAN, touch or overlap only slightly, and that functional can close a real gap.", "Spin–orbit coupling takes the ground state's density of states at the Fermi level from 0.12 to 0.17 per eV per atom."]}, "run_times": {"this_property": ["r²SCAN single point with electric field gradients, 2 runs (18 atoms): 8 s (500 k-points) and 16 s (864 k-points) on 16 vCPUs (AMD EPYC).", "r²SCAN single point (18 atoms, 500 k-points): 11 s on 16 vCPUs (AMD EPYC).", "Together these used 9.3 vCPU-minutes."]}}